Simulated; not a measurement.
{"formula": "C16H10Cl2N2O4", "space_group": "P2_1/c", "property": "refractive index and optical absorption", "method": {"name": "r²SCAN+rVV10 by independent particles, moved to HSE06's gap, without excitons, local fields, phonons or spin–orbit coupling", "program": "dft", "known_error": "In our tests on three crystals of molecules or rare-gas atoms the refractive index was 6 to 9% too high, partly because their relaxed cells are denser than the measured ones."}, "notes": ["Local fields, which are strong in a molecule or a molecular ion, would lower the index most along its bonds, and can halve the birefringence, though they hardly changed a carbonate's.", "The onsets rest on HSE06's gap, which is too narrow in such crystals, and leave out excitons, which lower a real edge and so take back much of that error, or reverse it. In our two tests, that gap lay 0.3 and 0.4 eV above the measured edge of absorption.", "Coordinates of k are in the reciprocal axes of the conventional cell."], "caution": "The crystal's structure or ground state is in some doubt; see the notes after the results.", "values": {"refractive_index_at_long_wavelengths": 1.97, "electronic_permittivity": 3.92, "refractive_index_at_589_nm": 1.5, "refractive_index_at_589_nm_by_polarisation": {"along a": 0.34, "along b": 1.78, "perpendicular to the ab plane": 2.39}, "birefringence_at_long_wavelengths": 0.458, "birefringence_at_589_nm": 2.054, "abbe_number": null, "onset_of_direct_absorption_at_1_per_μm_eV": 1.85, "onset_above_band_gap_eV": 0.04, "onset_of_direct_absorption_at_10_per_μm_eV": 1.92, "direct_absorption_at_589_nm_per_μm": 7.1, "efficiency_of_an_ideal_solar_cell_0.5_μm_thick_by_direct_absorption_percent": 14.2}, "structure": {"cell": {"a": 7.682, "b": 6.064, "c": 16.648, "beta": 115.32}, "sites": [["C", "4e", 0.0302, 0.0304, 0.0469], ["C", "4e", 0.0275, 0.7293, 0.4288], ["C", "4e", 0.0372, 0.217, 0.6596], ["C", "4e", 0.1479, 0.6091, 0.6155], ["C", "4e", 0.2073, 0.5486, 0.7029], ["C", "4e", 0.3624, 0.1705, 0.948], ["C", "4e", 0.4159, 0.5256, 0.4038], ["C", "4e", 0.4511, 0.1828, 0.0408], ["H", "4e", -0.0014, 0.5628, 0.8188], ["H", "4e", 0.1218, 0.6533, 0.9765], ["H", "4e", 0.2002, 0.1928, 0.2902], ["H", "4e", 0.1952, 0.767, 0.6022], ["H", "4e", 0.2965, 0.6539, 0.7577], ["O", "4e", 0.2415, 0.1956, 0.3974], ["O", "4e", 0.3368, 0.5325, 0.3215], ["N", "4e", 0.1524, 0.1457, 0.2229], ["Cl", "4e", 0.3968, 0.0966, 0.5927]], "relaxed_in": "r²SCAN+rVV10", "starting_structure": "a measured one from the Crystallography Open Database"}, "ground_state": {"method": "r²SCAN+rVV10", "program": "dft", "energy_above_hull_meV_per_atom": 314, "magnetic_order": "none"}, "notes_on_the_results": {"notes": ["Every transition is moved up by 0.66 eV, which makes the least direct gap 1.85 eV, as in HSE06. The band gap in HSE06 is 1.81 eV, and without phonons nothing is absorbed between the two.", "The transition across r²SCAN+rVV10's least direct gap, at the zone-boundary point k = (0, 0.5, 0), is weak: its Kane energy 2|p|²/m is 0.18 eV, as a mean over polarisations. Several states lie at each end, and the Kane energy is summed over those at one end. The first transition at that point whose mean Kane energy is 1 eV or more lies 1.68 eV higher. But absorption is strong just above that gap, so the transition across the least direct gap doesn't describe the edge.", "Some polarisation reaches 1 per μm at 1.85 eV, and at 1.96 eV all of them do, a spread of 0.11 eV. The first polarisation lies at 4° from a and the last nearly perpendicular to the ab plane, 90° apart.", "Up to 9 eV, the mean ε₂, smoothed by 0.1 eV, has 8 peaks, of which the lowest in energy and the most prominent are 1.7 at 2.0 eV, 6.8 at 3.4 eV, 4.3 at 4.4 eV and 4.3 at 6.0 eV.", "Light of 589 nm lies above the direct gap, so the index there is the real part of a complex one, which we haven't tested and which can change fast with the wavelength. The mean index doesn't rise from 656 nm to 486, where it is 2.44 and 2.08, so it has no Abbe number.", "The mean indices, the absorption, its onsets and the efficiency are from n and k averaged over the three principal polarisations, whose permittivities are the eigenvalues of the complex tensor. The electronic permittivity is the mean of those eigenvalues in the static limit, and so needn't be the mean index squared. At 589 nm the three polarisations have indices of 0.34, 1.78 and 2.39, and coefficients 4πk/λ of 17, 3.6 and 0.54 per μm. The onsets that are given for single polarisations are for linear ones, which needn't be these. Where the polarisations differ much, a real film or powder can be far from their mean, depending on its grains' size and orientation. Strong transitions at lower photon energies push at least one polarisation's ε₁ near or below zero there. Local fields and those transitions' lifetimes would move and weaken that resonance, so the values at this wavelength are only rough.", "Sunlight (AM1.5G) offers 19.5 mA/cm² above the band gap of 1.81 eV, of which a film 500 nm thick on a mirror, with no reflection at its front, absorbs 10.3. With only the radiative loss of a perfect absorber with that gap, a film's efficiency would be 14.2%.", "The remaining notes are on the crystal's structure and ground state.", "Its volume ends 5% smaller and its cell's a ends 7% shorter than in the measured structure from which it began. The calculation leaves out thermal and zero-point expansion.", "In our tests on crystals of molecules, so narrow a gap in r²SCAN+rVV10 was typically 25 to 40% narrower than HSE06's, which may itself be too narrow."]}, "run_times": {"this_property": ["HSE06 single point with band energies (68 atoms, 16 k-points, bands at 4 k-points): 52 s on 32 vCPUs (Intel Xeon).", "r²SCAN+rVV10 single point with independent-particle optics (68 atoms, 24 k-points, 12-point k-mesh for the optics, 289 bands, k·p interpolation between the k-points): 29 s on 16 vCPUs (Intel Xeon).", "r²SCAN+rVV10 single point with independent-particle optics (68 atoms, 24 k-points, 1 k-point for the optics, 82 empty bands): 40 s on 16 vCPUs (Intel Xeon).", "Together these used 46 vCPU-minutes."]}}